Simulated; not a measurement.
{"series": "Dopants on 4.17% of the O sites of In₂O₃ (1.9×10²¹ cm⁻³)", "what_changes": "the dopant", "about": "These values are gathered from the members' own records, and the series may have further members that aren't given here. A pair of members is compared in the methods that have both. The methods disagree on it if two put it in opposite orders, each by more than any stated margin, and it's otherwise too close to tell if one is within that margin. Signs are counted likewise. A percentage is null where the mean size is within the margin. Agreement between methods doesn't show that they're right.", "quantities": [{"quantity": "free electrons for each dopant, with holes negative", "methods_and_checks": ["Plane-wave PAW calculations in VASP 6.6.1 (our patched build) of ordered supercells with the undoped lattice, on r²SCAN's structures (with rVV10 in a layered host), with no spin–orbit coupling. Our own script unfolds their bands onto the host's."], "members": [{"member": "H", "note": "In HSE06, r²SCAN, TASK and LAK its effect on the Fermi level is uncertain.", "HSE06": 1.0, "r²SCAN": 1.0, "TASK": 1.0, "LAK": 1.0}, {"member": "F", "HSE06": 1.0, "r²SCAN": 1.0, "TASK": 1.0, "LAK": 1.0}, {"member": "S", "note": "In HSE06, r²SCAN, TASK and LAK other states lie between the host's edges, so the cell's own gap is narrower.", "HSE06": 0.0, "r²SCAN": 0.0, "TASK": 0.0, "LAK": 0.0}, {"member": "Cl", "HSE06": 1.0, "r²SCAN": 1.0, "TASK": 1.0, "LAK": 1.0}, {"member": "Se", "note": "In HSE06, r²SCAN, TASK and LAK other states lie between the host's edges, so the cell's own gap is narrower.", "HSE06": 0.0, "r²SCAN": 0.0, "TASK": 0.0, "LAK": 0.0}, {"member": "Br", "HSE06": 1.0, "r²SCAN": 1.0, "TASK": 1.0, "LAK": 1.0}, {"member": "I", "HSE06": 1.0, "r²SCAN": 1.0, "TASK": 1.0, "LAK": 1.0}], "agreement": {"margin": 0.15, "all methods": {"on_each_member's_sign": {"agree": 5, "disagree": 0, "too_close_to_tell": 2}, "on_each_pair's_order": {"agree": 10, "disagree": 0, "too_close_to_tell": 11}}, "r²SCAN against HSE06": {"on_each_member's_sign": {"agree": 5, "disagree": 0, "too_close_to_tell": 2}, "on_each_pair's_order": {"agree": 10, "disagree": 0, "too_close_to_tell": 11}, "mean_difference": 0.0, "mean_absolute_difference_as_percent_of_the_mean_size": 0.0, "mean_absolute_difference_in_changes_between_members_as_percent_of_their_mean_size": 0.0}, "TASK against HSE06": {"on_each_member's_sign": {"agree": 5, "disagree": 0, "too_close_to_tell": 2}, "on_each_pair's_order": {"agree": 10, "disagree": 0, "too_close_to_tell": 11}, "mean_difference": 0.0, "mean_absolute_difference_as_percent_of_the_mean_size": 0.0, "mean_absolute_difference_in_changes_between_members_as_percent_of_their_mean_size": 0.0}, "LAK against HSE06": {"on_each_member's_sign": {"agree": 5, "disagree": 0, "too_close_to_tell": 2}, "on_each_pair's_order": {"agree": 10, "disagree": 0, "too_close_to_tell": 11}, "mean_difference": 0.0, "mean_absolute_difference_as_percent_of_the_mean_size": 0.0, "mean_absolute_difference_in_changes_between_members_as_percent_of_their_mean_size": 0.0}}}, {"quantity": "the gap between the cell's own filled and empty bands, at the undoped lattice, in eV", "methods_and_checks": ["Plane-wave PAW calculations in VASP 6.6.1 (our patched build) of ordered supercells with the undoped lattice, on r²SCAN's structures (with rVV10 in a layered host), with no spin–orbit coupling. Our own script unfolds their bands onto the host's. It's over the k-points that were run, and counts the dopant's own bands. It's negative where they overlap, and isn't given where the carriers are clearly free or a band is partly filled. "], "members": [{"member": "H", "note": "In HSE06, r²SCAN, TASK and LAK its effect on the Fermi level is uncertain."}, {"member": "F"}, {"member": "S", "note": "In HSE06, r²SCAN, TASK and LAK other states lie between the host's edges, so the cell's own gap is narrower.", "HSE06": 2.222, "r²SCAN": 1.373, "TASK": 2.348, "LAK": 1.677}, {"member": "Cl"}, {"member": "Se", "note": "In HSE06, r²SCAN, TASK and LAK other states lie between the host's edges, so the cell's own gap is narrower.", "HSE06": 1.875, "r²SCAN": 1.104, "TASK": 2.034, "LAK": 1.39}, {"member": "Br"}, {"member": "I"}], "agreement": {"margin": 0.01, "all methods": {"on_each_member's_sign": {"agree": 2, "disagree": 0}, "on_each_pair's_order": {"agree": 1, "disagree": 0}}, "r²SCAN against HSE06": {"on_each_member's_sign": {"agree": 2, "disagree": 0}, "on_each_pair's_order": {"agree": 1, "disagree": 0}, "mean_difference": -0.81, "mean_absolute_difference_as_percent_of_the_mean_size": 39.5, "mean_absolute_difference_in_changes_between_members_as_percent_of_their_mean_size": 22.5}, "TASK against HSE06": {"on_each_member's_sign": {"agree": 2, "disagree": 0}, "on_each_pair's_order": {"agree": 1, "disagree": 0}, "mean_difference": 0.142, "mean_absolute_difference_as_percent_of_the_mean_size": 7.0, "mean_absolute_difference_in_changes_between_members_as_percent_of_their_mean_size": 9.5}, "LAK against HSE06": {"on_each_member's_sign": {"agree": 2, "disagree": 0}, "on_each_pair's_order": {"agree": 1, "disagree": 0}, "mean_difference": -0.515, "mean_absolute_difference_as_percent_of_the_mean_size": 25.1, "mean_absolute_difference_in_changes_between_members_as_percent_of_their_mean_size": 17.3}}}, {"quantity": "the change in the gap between the host's band edges, at the undoped lattice, in eV", "methods_and_checks": ["Plane-wave PAW calculations in VASP 6.6.1 (our patched build) of ordered supercells with the undoped lattice, on r²SCAN's structures (with rVV10 in a layered host), with no spin–orbit coupling. Our own script unfolds their bands onto the host's. None of these functionals has the carriers' dynamical screening, which narrows a real doped crystal's gap, and only the hybrid has part of their exchange. The gap's narrowing by carriers missed our check: for Si in β-Ga₂O₃ and Zn in GaAs, HSE06 gave only about 12% of that inferred from measurements, and the meta-GGAs about 5%. For 11 isovalent dopants in tetrahedral hosts and In₂O₃, HSE06's change of gap, with the lattice free, always had the measured sign, and a median error of 0.02 eV, or 18% (15 to 34% in the meta-GGAs). It missed our check on the differences between one host's dopants. The array's shape matters. For 147 dopants in two shapes of cell, scaled to one concentration, r²SCAN's change of gap differed by a median of 0.012 eV (28% of it), and for one in ten by over 0.04 eV, or more than its own size. The edges are the host's own, at 0.19 of the way from Γ to H and at Γ, and each is the mean of any states that the dopant splits, at one k-point of the cell. Its own states, a split-off one or another valley may lie further into the gap."], "members": [{"member": "H", "note": "In HSE06, r²SCAN, TASK and LAK its effect on the Fermi level is uncertain.", "HSE06": 0.32, "r²SCAN": 0.495, "TASK": 0.34, "LAK": 0.462}, {"member": "F", "HSE06": -0.243, "r²SCAN": -0.086, "TASK": -0.133, "LAK": -0.076}, {"member": "S", "note": "In HSE06, r²SCAN, TASK and LAK other states lie between the host's edges, so the cell's own gap is narrower.", "HSE06": 0.156, "r²SCAN": 0.165, "TASK": 0.15, "LAK": 0.18}, {"member": "Cl", "HSE06": -0.124, "r²SCAN": 0.039, "TASK": -0.032, "LAK": 0.068}, {"member": "Se", "note": "In HSE06, r²SCAN, TASK and LAK other states lie between the host's edges, so the cell's own gap is narrower.", "HSE06": 0.218, "r²SCAN": 0.224, "TASK": 0.195, "LAK": 0.245}, {"member": "Br", "HSE06": -0.142, "r²SCAN": 0.03, "TASK": -0.057, "LAK": 0.067}, {"member": "I", "HSE06": -0.044, "r²SCAN": 0.129, "TASK": -0.001, "LAK": 0.164}], "agreement": {"margin": 0.01, "all methods": {"on_each_member's_sign": {"agree": 4, "disagree": 3}, "on_each_pair's_order": {"agree": 20, "disagree": 0, "too_close_to_tell": 1}}, "r²SCAN against HSE06": {"on_each_member's_sign": {"agree": 4, "disagree": 3}, "on_each_pair's_order": {"agree": 20, "disagree": 0, "too_close_to_tell": 1}, "mean_difference": 0.122, "mean_absolute_difference_as_percent_of_the_mean_size": 68.6, "mean_absolute_difference_in_changes_between_members_as_percent_of_their_mean_size": 31.6}, "TASK against HSE06": {"on_each_member's_sign": {"agree": 6, "disagree": 0, "too_close_to_tell": 1}, "on_each_pair's_order": {"agree": 21, "disagree": 0}, "mean_difference": 0.0459, "mean_absolute_difference_as_percent_of_the_mean_size": 30.4, "mean_absolute_difference_in_changes_between_members_as_percent_of_their_mean_size": 24.5}, "LAK against HSE06": {"on_each_member's_sign": {"agree": 4, "disagree": 3}, "on_each_pair's_order": {"agree": 20, "disagree": 0, "too_close_to_tell": 1}, "mean_difference": 0.138, "mean_absolute_difference_as_percent_of_the_mean_size": 77.7, "mean_absolute_difference_in_changes_between_members_as_percent_of_their_mean_size": 36.0}}}, {"quantity": "the change in the gap once the lattice is free, in eV", "methods_and_checks": ["Plane-wave PAW calculations in VASP 6.6.1 (our patched build) of ordered supercells with the undoped lattice, on r²SCAN's structures (with rVV10 in a layered host), with no spin–orbit coupling. Our own script unfolds their bands onto the host's. None of these functionals has the carriers' dynamical screening, which narrows a real doped crystal's gap, and only the hybrid has part of their exchange. The gap's narrowing by carriers missed our check: for Si in β-Ga₂O₃ and Zn in GaAs, HSE06 gave only about 12% of that inferred from measurements, and the meta-GGAs about 5%. For 11 isovalent dopants in tetrahedral hosts and In₂O₃, HSE06's change of gap, with the lattice free, always had the measured sign, and a median error of 0.02 eV, or 18% (15 to 34% in the meta-GGAs). It missed our check on the differences between one host's dopants. The array's shape matters. For 147 dopants in two shapes of cell, scaled to one concentration, r²SCAN's change of gap differed by a median of 0.012 eV (28% of it), and for one in ten by over 0.04 eV, or more than its own size. The edges are the host's own, at 0.19 of the way from Γ to H and at Γ, and each is the mean of any states that the dopant splits, at one k-point of the cell. Its own states, a split-off one or another valley may lie further into the gap. To that is added the undoped host's change of gap, in r²SCAN, under the strain that would free the doped cell."], "members": [{"member": "H", "note": "In HSE06, r²SCAN, TASK and LAK its effect on the Fermi level is uncertain.", "HSE06": 0.265, "r²SCAN": 0.439, "TASK": 0.284, "LAK": 0.407}, {"member": "F", "HSE06": -0.316, "r²SCAN": -0.159, "TASK": -0.206, "LAK": -0.149}, {"member": "S", "note": "In HSE06, r²SCAN, TASK and LAK other states lie between the host's edges, so the cell's own gap is narrower.", "HSE06": 0.002, "r²SCAN": 0.011, "TASK": -0.004, "LAK": 0.026}, {"member": "Cl", "HSE06": -0.311, "r²SCAN": -0.148, "TASK": -0.219, "LAK": -0.119}, {"member": "Se", "note": "In HSE06, r²SCAN, TASK and LAK other states lie between the host's edges, so the cell's own gap is narrower.", "HSE06": 0.015, "r²SCAN": 0.022, "TASK": -0.008, "LAK": 0.043}, {"member": "Br", "HSE06": -0.376, "r²SCAN": -0.204, "TASK": -0.291, "LAK": -0.167}, {"member": "I", "HSE06": -0.359, "r²SCAN": -0.186, "TASK": -0.316, "LAK": -0.151}], "agreement": {"margin": 0.01, "all methods": {"on_each_member's_sign": {"agree": 5, "disagree": 0, "too_close_to_tell": 2}, "on_each_pair's_order": {"agree": 17, "disagree": 2, "too_close_to_tell": 2}}, "r²SCAN against HSE06": {"on_each_member's_sign": {"agree": 6, "disagree": 0, "too_close_to_tell": 1}, "on_each_pair's_order": {"agree": 20, "disagree": 0, "too_close_to_tell": 1}, "mean_difference": 0.122, "mean_absolute_difference_as_percent_of_the_mean_size": 52.0, "mean_absolute_difference_in_changes_between_members_as_percent_of_their_mean_size": 28.2}, "TASK against HSE06": {"on_each_member's_sign": {"agree": 5, "disagree": 0, "too_close_to_tell": 2}, "on_each_pair's_order": {"agree": 18, "disagree": 1, "too_close_to_tell": 2}, "mean_difference": 0.0457, "mean_absolute_difference_as_percent_of_the_mean_size": 23.0, "mean_absolute_difference_in_changes_between_members_as_percent_of_their_mean_size": 22.1}, "LAK against HSE06": {"on_each_member's_sign": {"agree": 6, "disagree": 0, "too_close_to_tell": 1}, "on_each_pair's_order": {"agree": 19, "disagree": 0, "too_close_to_tell": 2}, "mean_difference": 0.139, "mean_absolute_difference_as_percent_of_the_mean_size": 59.0, "mean_absolute_difference_in_changes_between_members_as_percent_of_their_mean_size": 32.3}}}, {"quantity": "the Fermi level's depth into the conduction band, in eV", "methods_and_checks": ["Plane-wave PAW calculations in VASP 6.6.1 (our patched build) of ordered supercells with the undoped lattice, on r²SCAN's structures (with rVV10 in a layered host), with no spin–orbit coupling. Our own script unfolds their bands onto the host's. The rise of the absorption edge, or of the Fermi level over the valence edge, missed our check: for 10 donors in oxides and GaN, HSE06's was always above the measured one, by a median of 0.24 eV, or 82%, and the meta-GGAs' by 0.23 to 0.29 eV. It had the right order in 39 of the 41 pairs of one lab's samples that differ by over 0.05 eV. Between two shapes of cell, for 120 donors and acceptors in r²SCAN, the dopant's effect on the Fermi level differed by a median of 0.006 eV (2% of its depth), and for one in ten by over 0.04 eV (9%). Its effect on the mass differed by under 4% of the mass for nine in ten."], "members": [{"member": "H", "note": "In HSE06, r²SCAN, TASK and LAK its effect on the Fermi level is uncertain.", "HSE06": 1.283, "r²SCAN": 1.196, "TASK": 1.188, "LAK": 1.201}, {"member": "F", "HSE06": 1.759, "r²SCAN": 1.688, "TASK": 1.596, "LAK": 1.647}, {"member": "Cl", "HSE06": 1.75, "r²SCAN": 1.672, "TASK": 1.584, "LAK": 1.63}, {"member": "Br", "HSE06": 1.76, "r²SCAN": 1.68, "TASK": 1.594, "LAK": 1.635}, {"member": "I", "HSE06": 1.747, "r²SCAN": 1.662, "TASK": 1.581, "LAK": 1.619}], "agreement": {"margin": 0.03, "all methods": {"on_each_member's_sign": {"agree": 5, "disagree": 0}, "on_each_pair's_order": {"agree": 4, "disagree": 0, "too_close_to_tell": 6}}, "r²SCAN against HSE06": {"on_each_member's_sign": {"agree": 5, "disagree": 0}, "on_each_pair's_order": {"agree": 4, "disagree": 0, "too_close_to_tell": 6}, "mean_difference": -0.0802, "mean_absolute_difference_as_percent_of_the_mean_size": 4.8, "mean_absolute_difference_in_changes_between_members_as_percent_of_their_mean_size": 4.0}, "TASK against HSE06": {"on_each_member's_sign": {"agree": 5, "disagree": 0}, "on_each_pair's_order": {"agree": 4, "disagree": 0, "too_close_to_tell": 6}, "mean_difference": -0.151, "mean_absolute_difference_as_percent_of_the_mean_size": 9.1, "mean_absolute_difference_in_changes_between_members_as_percent_of_their_mean_size": 15.0}, "LAK against HSE06": {"on_each_member's_sign": {"agree": 5, "disagree": 0}, "on_each_pair's_order": {"agree": 4, "disagree": 0, "too_close_to_tell": 6}, "mean_difference": -0.113, "mean_absolute_difference_as_percent_of_the_mean_size": 6.8, "mean_absolute_difference_in_changes_between_members_as_percent_of_their_mean_size": 10.9}}}, {"quantity": "the electrons' optical mass, in free electron masses", "methods_and_checks": ["Plane-wave PAW calculations in VASP 6.6.1 (our patched build) of ordered supercells with the undoped lattice, on r²SCAN's structures (with rVV10 in a layered host), with no spin–orbit coupling. Our own script unfolds their bands onto the host's. The masses missed our check against measured plasma energies: for 10 pairs of host and dopant, HSE06's median error was 32%, and the meta-GGAs' 19 to 34%. In HSE06, Mo in In₂O₃ got no mass, and counts as a miss. P in Ge was within 1%, Sn in In₂O₃ about 10% too light, C in GaAs 45% too heavy, and Nb in SrTiO₃ 65% too light. Two labs' masses for Al in ZnO themselves differ by a factor of 1.8. Between two shapes of cell, for 120 donors and acceptors in r²SCAN, the dopant's effect on the Fermi level differed by a median of 0.006 eV (2% of its depth), and for one in ten by over 0.04 eV (9%). Its effect on the mass differed by under 4% of the mass for nine in ten."], "members": [{"member": "H", "note": "In HSE06, r²SCAN, TASK and LAK its effect on the Fermi level is uncertain.", "HSE06": 0.51, "r²SCAN": 0.557, "TASK": 0.556, "LAK": 0.555}, {"member": "F", "HSE06": 0.429, "r²SCAN": 0.464, "TASK": 0.46, "LAK": 0.463}, {"member": "Cl", "HSE06": 0.431, "r²SCAN": 0.466, "TASK": 0.464, "LAK": 0.466}, {"member": "Br", "HSE06": 0.431, "r²SCAN": 0.467, "TASK": 0.464, "LAK": 0.467}, {"member": "I", "HSE06": 0.437, "r²SCAN": 0.475, "TASK": 0.473, "LAK": 0.475}], "agreement": {"margin": 0.04, "all methods": {"on_each_member's_sign": {"agree": 5, "disagree": 0}, "on_each_pair's_order": {"agree": 4, "disagree": 0, "too_close_to_tell": 6}}, "r²SCAN against HSE06": {"on_each_member's_sign": {"agree": 5, "disagree": 0}, "on_each_pair's_order": {"agree": 4, "disagree": 0, "too_close_to_tell": 6}, "mean_difference": 0.0382, "mean_absolute_difference_as_percent_of_the_mean_size": 8.5, "mean_absolute_difference_in_changes_between_members_as_percent_of_their_mean_size": null}, "TASK against HSE06": {"on_each_member's_sign": {"agree": 5, "disagree": 0}, "on_each_pair's_order": {"agree": 4, "disagree": 0, "too_close_to_tell": 6}, "mean_difference": 0.0358, "mean_absolute_difference_as_percent_of_the_mean_size": 8.0, "mean_absolute_difference_in_changes_between_members_as_percent_of_their_mean_size": null}, "LAK against HSE06": {"on_each_member's_sign": {"agree": 5, "disagree": 0}, "on_each_pair's_order": {"agree": 4, "disagree": 0, "too_close_to_tell": 6}, "mean_difference": 0.0376, "mean_absolute_difference_as_percent_of_the_mean_size": 8.4, "mean_absolute_difference_in_changes_between_members_as_percent_of_their_mean_size": null}}}, {"quantity": "the electrons' optical mass over that of the undoped host's rigid bands with as many, less one, in %", "methods_and_checks": ["Plane-wave PAW calculations in VASP 6.6.1 (our patched build) of ordered supercells with the undoped lattice, on r²SCAN's structures (with rVV10 in a layered host), with no spin–orbit coupling. Our own script unfolds their bands onto the host's. Between two shapes of cell, for 120 donors and acceptors in r²SCAN, the dopant's effect on the Fermi level differed by a median of 0.006 eV (2% of its depth), and for one in ten by over 0.04 eV (9%). Its effect on the mass differed by under 4% of the mass for nine in ten."], "members": [{"member": "H", "note": "In HSE06, r²SCAN, TASK and LAK its effect on the Fermi level is uncertain.", "HSE06": 16.0, "r²SCAN": 20.0, "TASK": 21.0, "LAK": 20.0}, {"member": "F", "HSE06": -2.0, "r²SCAN": 0.0, "TASK": 0.0, "LAK": 0.0}, {"member": "Cl", "HSE06": -2.0, "r²SCAN": 1.0, "TASK": 1.0, "LAK": 1.0}, {"member": "Br", "HSE06": -2.0, "r²SCAN": 1.0, "TASK": 1.0, "LAK": 1.0}, {"member": "I", "HSE06": -1.0, "r²SCAN": 3.0, "TASK": 3.0, "LAK": 3.0}], "agreement": {"margin": 8.0, "all methods": {"on_each_member's_sign": {"agree": 1, "disagree": 0, "too_close_to_tell": 4}, "on_each_pair's_order": {"agree": 4, "disagree": 0, "too_close_to_tell": 6}}, "r²SCAN against HSE06": {"on_each_member's_sign": {"agree": 1, "disagree": 0, "too_close_to_tell": 4}, "on_each_pair's_order": {"agree": 4, "disagree": 0, "too_close_to_tell": 6}, "mean_difference": 3.2, "mean_absolute_difference_as_percent_of_the_mean_size": null, "mean_absolute_difference_in_changes_between_members_as_percent_of_their_mean_size": null}, "TASK against HSE06": {"on_each_member's_sign": {"agree": 1, "disagree": 0, "too_close_to_tell": 4}, "on_each_pair's_order": {"agree": 4, "disagree": 0, "too_close_to_tell": 6}, "mean_difference": 3.4, "mean_absolute_difference_as_percent_of_the_mean_size": null, "mean_absolute_difference_in_changes_between_members_as_percent_of_their_mean_size": null}, "LAK against HSE06": {"on_each_member's_sign": {"agree": 1, "disagree": 0, "too_close_to_tell": 4}, "on_each_pair's_order": {"agree": 4, "disagree": 0, "too_close_to_tell": 6}, "mean_difference": 3.2, "mean_absolute_difference_as_percent_of_the_mean_size": null, "mean_absolute_difference_in_changes_between_members_as_percent_of_their_mean_size": null}}}, {"quantity": "the rise of the vertical absorption edge with electrons, at the undoped lattice, in eV", "methods_and_checks": ["Plane-wave PAW calculations in VASP 6.6.1 (our patched build) of ordered supercells with the undoped lattice, on r²SCAN's structures (with rVV10 in a layered host), with no spin–orbit coupling. Our own script unfolds their bands onto the host's. None of these functionals has the carriers' dynamical screening, which narrows a real doped crystal's gap, and only the hybrid has part of their exchange. The rise of the absorption edge, or of the Fermi level over the valence edge, missed our check: for 10 donors in oxides and GaN, HSE06's was always above the measured one, by a median of 0.24 eV, or 82%, and the meta-GGAs' by 0.23 to 0.29 eV. It had the right order in 39 of the 41 pairs of one lab's samples that differ by over 0.05 eV."], "members": [{"member": "H", "note": "In HSE06, r²SCAN, TASK and LAK its effect on the Fermi level is uncertain.", "HSE06": 1.624, "r²SCAN": 1.713, "TASK": 1.553, "LAK": 1.683}, {"member": "F", "HSE06": 1.537, "r²SCAN": 1.624, "TASK": 1.488, "LAK": 1.591}, {"member": "Cl", "HSE06": 1.647, "r²SCAN": 1.733, "TASK": 1.577, "LAK": 1.718}, {"member": "Br", "HSE06": 1.639, "r²SCAN": 1.732, "TASK": 1.562, "LAK": 1.722}, {"member": "I", "HSE06": 1.725, "r²SCAN": 1.813, "TASK": 1.606, "LAK": 1.802}], "agreement": {"margin": 0.03, "all methods": {"on_each_member's_sign": {"agree": 5, "disagree": 0}, "on_each_pair's_order": {"agree": 6, "disagree": 0, "too_close_to_tell": 4}}, "r²SCAN against HSE06": {"on_each_member's_sign": {"agree": 5, "disagree": 0}, "on_each_pair's_order": {"agree": 7, "disagree": 0, "too_close_to_tell": 3}, "mean_difference": 0.0886, "mean_absolute_difference_as_percent_of_the_mean_size": 5.4, "mean_absolute_difference_in_changes_between_members_as_percent_of_their_mean_size": 4.0}, "TASK against HSE06": {"on_each_member's_sign": {"agree": 5, "disagree": 0}, "on_each_pair's_order": {"agree": 6, "disagree": 0, "too_close_to_tell": 4}, "mean_difference": -0.0772, "mean_absolute_difference_as_percent_of_the_mean_size": 4.7, "mean_absolute_difference_in_changes_between_members_as_percent_of_their_mean_size": 36.8}, "LAK against HSE06": {"on_each_member's_sign": {"agree": 5, "disagree": 0}, "on_each_pair's_order": {"agree": 7, "disagree": 0, "too_close_to_tell": 3}, "mean_difference": 0.0688, "mean_absolute_difference_as_percent_of_the_mean_size": 4.2, "mean_absolute_difference_in_changes_between_members_as_percent_of_their_mean_size": 19.0}}}, {"quantity": "the lattice's mean linear strain over the dopants' density, in Å³", "methods_and_checks": ["r²SCAN in VASP 6.6.1 (our patched build): the stress of an ordered supercell, relaxed at the undoped lattice, over the host's stiffness. Against measured lattices, for 17 dopants in Si, Ge, diamond, GaAs, GaSb and two oxides, the median error in the strain over the dopants' density was 0.25 Å³, or 9%, with every sign right, which passed our check. In those oxides, Nb's in SrTiO₃ was 1% too large, and Sn's in In₂O₃ 37% too small. It has no layered host."], "members": [{"member": "H", "note": "In HSE06, r²SCAN, TASK and LAK its effect on the Fermi level is uncertain.", "r²SCAN": 1.72}, {"member": "F", "r²SCAN": 2.24}, {"member": "S", "note": "In HSE06, r²SCAN, TASK and LAK other states lie between the host's edges, so the cell's own gap is narrower.", "r²SCAN": 4.73}, {"member": "Cl", "r²SCAN": 5.76}, {"member": "Se", "note": "In HSE06, r²SCAN, TASK and LAK other states lie between the host's edges, so the cell's own gap is narrower.", "r²SCAN": 6.23}, {"member": "Br", "r²SCAN": 7.21}, {"member": "I", "r²SCAN": 9.71}]}]}